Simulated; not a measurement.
{"formula": "Rb3ScF6", "space_group": "Fm-3m", "property": "band gap", "method": {"name": "HSE06, without phonons or spin–orbit coupling, but for the values that name the coupling", "program": "dft"}, "structure": {"cell": {"a": 9.254}, "sites": [["Rb", "4a", 0, 0, 0], ["Rb", "8c", 0.25, 0.25, 0.25], ["Sc", "4b", 0.5, 0.5, 0.5], ["F", "24e", 0.2828, 0, 0]], "relaxed_in": "r²SCAN", "starting_structure": "a calculated one from the Open Quantum Materials Database"}, "values": {"band_gap_eV": 8.3, "gap_type": "direct", "valence_top_at": "Γ", "conduction_bottom_at": "Γ", "least_direct_gap_eV": 8.3, "band_gap_with_spin_orbit_eV": 8.29}, "ground_state": {"method": "r²SCAN", "program": "dft", "energy_above_hull_meV_per_atom": 30, "band_gap_eV": 7.07, "magnetic_order": "none"}, "notes_on_the_results": {"notes": ["The gap with spin–orbit coupling is HSE06's, less the 0.01 eV that the coupling takes from the gap in r²SCAN on this structure.", "The remaining notes are on the crystal's structure and ground state.", "The crystal lies 30 meV per atom above another structure of this formula, one built by analogy with a form of Na₃ScF₆, in space group P2_1/c."], "on_the_method": {"known_error": "In our tests on 19 halides to which it gave over 6 eV, HSE06 was 2 eV narrower than the measured gap on average."}}, "run_times": {"this_property": ["HSE06 single point with band energies (10 atoms, 3×3×3 k-mesh, bands at 3 k-points): 10 s on 16 vCPUs (AMD EPYC).", "r²SCAN+SOC single point with band energies (10 atoms, 4×4×4 k-mesh, with a search for the band edges over many further k-points): 8 s on 16 vCPUs (AMD EPYC).", "Together these used 4.8 vCPU-minutes.", "Of these, the runs added for a study of the band edges with spin–orbit coupling (methods run: r²SCAN+SOC) used 2.1 vCPU-minutes.", "A calculation may also rest on runs that weren't added for it."]}}